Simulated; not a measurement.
{"formula": "NaCaVO4", "space_group": "Cmcm", "property": "elastic stiffness", "method": {"name": "r²SCAN, from the stresses under strains of about 1% with the atoms relaxed, at 0 K", "program": "dft", "known_error": "In our tests of r²SCAN on semiconductors and insulators without moments, the bulk modulus was typically 6% from the measured one (167 crystals), and the shear modulus 4%, mostly too high (57)."}, "notes": ["The constants are the independent ones, in Voigt's notation, with x along a and y in the plane of a and b.", "The first three moduli are a polycrystal's, as Hill's means of Reuss's and Voigt's bounds, and they give the sound speeds and the Debye temperature. The hydrostatic bulk modulus is a single crystal's, in the limit of zero pressure. The minimum conductivity is Cahill's estimate of what vibrations alone would carry in the same solid fully disordered, at high temperature, and isn't the crystal's.", "An elastically stable crystal can still have unstable vibrations.", "The remaining notes are on the crystal's structure and ground state.", "In a chromate or an alkali metal's vanadate, the gap in r²SCAN can be too wide, as four were by 15 to 23% in our tests."], "caution": "The crystal's structure or ground state is in some doubt; see the notes after the results.", "structure": {"cell": {"a": 5.876, "b": 9.262, "c": 7.119}, "sites": [["Na", "4c", 0, 0.3204, 0.25], ["Ca", "4a", 0, 0, 0], ["V", "4c", 0, 0.6472, 0.25], ["O", "8f", 0, 0.2469, 0.5576], ["O", "8g", 0.2396, 0.5367, 0.25]], "relaxed_in": "r²SCAN", "starting_structure": "a calculated one from the Materials Project"}, "values": {"bulk_modulus_GPa": 79.8, "shear_modulus_GPa": 37.6, "young_modulus_GPa": 97.5, "poisson_ratio": 0.3, "elastically_stable": true, "elastic_constants_GPa": {"C11": 147, "C12": 29.3, "C13": 54.0, "C22": 146, "C23": 58.3, "C33": 145, "C44": 38.1, "C55": 44.3, "C66": 19.4}, "density_g_per_cm3": 3.05, "hydrostatic_bulk_modulus_GPa": 79.5, "bulk_modulus_bounds_GPa": [79.5, 80.1], "shear_modulus_bounds_GPa": [35.1, 40.1], "universal_anisotropy_index": 0.72, "bulk_over_shear_modulus": 2.12, "young_moduli_along_x_y_z_GPa": [127, 122, 109], "linear_compressibilities_along_x_y_z_per_TPa": [4.67, 4.6, 3.31], "longitudinal_sound_speed_km_per_s": 6.53, "transverse_sound_speed_km_per_s": 3.51, "mean_sound_speed_km_per_s": 3.92, "debye_temperature_K": 486, "minimum_lattice_thermal_conductivity_W_per_m_K": 1.3}, "ground_state": {"method": "r²SCAN", "program": "dft", "energy_above_hull_meV_per_atom": 13, "magnetic_order": "none"}, "notes_on_the_results": {"notes": ["The remaining notes are on the crystal's structure and ground state.", "The crystal lies 13 meV per atom above another structure of this formula, one built by analogy with a form of NaCaAsO₄, in space group Pnma."]}, "run_times": {"this_property": ["r²SCAN relaxation in a fixed cell for the elastic constants, 7 runs (14 atoms, 96 k-points): from 4 s (2 steps) to 26 s (5 steps) on 16 vCPUs, summing to 89 s."]}}